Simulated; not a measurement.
{"formula": "C12H23N2P", "space_group": "Cmc2_1", "property": "effective masses", "method": {"name": "r²SCAN+rVV10 without spin–orbit coupling or phonons, as the bare bands' conductivity masses, averaged over each edge's carriers at 300 K", "program": "The DFT code and BoltzTraP2 26.3.1"}, "notes": ["A carrier's mass is the harmonic mean over directions.", "The distance to the next band is the least at one k-point, among the states within 0.1 eV of the edge.", "A density-of-states mass gives the effective density of states at 300 K, and can lie under the conductivity mass where a band isn't parabolic.", "Values are capped at 50 mₑ. A heavier mass is only rough, and the interpolation's noise can make it far too light.", "The remaining notes are on the crystal's structure and ground state.", "In a crystal of molecules, the gap in r²SCAN+rVV10 was typically 35 to 45% narrower than by G₀W₀ in our tests."], "structure": {"cell": {"a": 10.674, "b": 12.198, "c": 10.099}, "sites": [["C", "4a", 0, 0.021, 0], ["C", "4a", 0, 0.057, 0.3997], ["C", "4a", 0, 0.168, 0.4222], ["C", "4a", 0, 0.2143, 0.5588], ["C", "8b", 0.1469, 0.4088, 0.2294], ["C", "8b", 0.1601, 0.3537, 0.0942], ["C", "8b", 0.1606, 0.4669, 0.713], ["C", "8b", 0.2511, 0.367, 0.3214], ["H", "4a", 0, 0.027, 0.2988], ["H", "4a", 0, 0.1487, 0.6317], ["H", "4a", 0, 0.1996, 0.2279], ["H", "8b", 0.0823, 0.2658, 0.5746], ["H", "8b", 0.0918, 0.3849, 0.0235], ["H", "8b", 0.098, 0.4362, 0.6361], ["H", "8b", 0.151, 0.2646, 0.0991], ["H", "8b", 0.1417, 0.4228, 0.8051], ["H", "8b", 0.158, 0.1143, 0.777], ["H", "8b", 0.2531, 0.3726, 0.054], ["H", "8b", 0.2458, 0.2783, 0.3357], ["H", "8b", 0.2478, 0.4066, 0.4184], ["H", "8b", 0.2568, 0.4477, 0.6829], ["P", "4a", 0, 0.3796, 0.3264], ["N", "4a", 0, 0.09, 0.0798], ["N", "4a", 0, 0.2378, 0.3181]], "relaxed_in": "r²SCAN+rVV10", "starting_structure": "a measured one from the Crystallography Open Database"}, "values": {"electron_mass_mₑ": 4.0, "electron_masses_by_direction_mₑ": {"along c": 2.3, "along b": 4.7, "along a": 9.7}, "electron_density_of_states_mass_mₑ": 3.7, "effective_density_of_conduction_states_at_300_K_per_cm3": 1.8e+20, "conduction_bottom_at": "Γ", "distance_to_the_next_conduction_band_eV": 0.16, "hole_mass_mₑ": 35, "hole_masses_by_direction_mₑ": {"along c": 27, "along a": 32, "along b": "over 50"}, "hole_density_of_states_mass_mₑ": 14, "effective_density_of_valence_states_at_300_K_per_cm3": 1.3e+21, "valence_top_at": "Γ", "distance_to_the_next_valence_band_eV": 0.0}, "ground_state": {"method": "r²SCAN+rVV10", "program": "dft", "energy_above_hull_meV_per_atom": 119, "magnetic_order": "none"}, "notes_on_the_results": {"notes": ["Holes, whose edge lies at Γ: 27.0 mₑ along c, 32.4 along a and 59 along b, with a harmonic mean of 35.3. Their density-of-states mass, with all bands and valleys, is 13.6 mₑ. At the edge's own wavevector, the next band lies 0.09 eV lower. Among the states within 0.1 eV of the edge, that vertical distance falls to zero.", "The remaining notes are on the crystal's structure and ground state.", "Its volume ends 7% smaller than in the measured structure from which it began. The calculation leaves out thermal and zero-point expansion."], "on_the_method": {"known_error": "We have no test on crystals of molecules or on bands as narrow as its electrons' and holes', whose masses depend strongly on the functional, and whose real carriers often hop as small polarons."}}, "run_times": {"this_property": ["r²SCAN+rVV10 single point with band energies, 7 runs (76 atoms, 16 k-points): from 12 s (bands at 9 k-points) to 2.2 min (bands at 320 k-points) on 16 vCPUs (AMD EPYC), summing to 6.8 min.", "BoltzTraP2, band interpolation and Boltzmann transport (76 atoms, 6 bands, 210 irreducible k-points): 7 s on 4 vCPUs (AMD EPYC).", "Together these used 1.8 vCPU-hours."]}}